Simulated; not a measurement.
{"formula": "La3RhCu", "space_group": "P2_1/c", "property": "electric field gradients and quadrupole couplings", "method": {"name": "r²SCAN", "program": "dft", "known_error": "In our tests on 74 crystals, 83 quadrupole couplings of various elements lay typically 10% from the measured ones, and within 25% four times in five, though small ones can be far off."}, "notes": ["The gradients are for atoms at rest. Vzz is the tensor's principal value of largest size. A coupling is the size of eQVzz/h, for the isotope's tabulated quadrupole moment Q (Stone, IAEA, INDC(NDS)-0833, 2021). A site's number counts its element's sites in the structure's order.", "At La1, La2, La3 and Rh, a coarser mesh of k-points may change the gradient by up to a quarter, or by 0.04 × 10²¹ V/m² where it is small."], "caution": "Some of these results are doubtful; see the notes after them.", "structure": {"cell": {"a": 9.079, "b": 7.444, "c": 8.599, "beta": 105.81}, "sites": [["La", "4e", 0.0461, 0.0105, 0.2271], ["La", "4e", 0.2919, 0.6515, 0.1139], ["La", "4e", 0.3438, 0.1741, 1.0023], ["Rh", "4e", 0.0623, 0.1935, 0.5205], ["Cu", "4e", 0.4179, 0.5378, 0.8441]], "relaxed_in": "r²SCAN", "starting_structure": "a calculated one from the Alexandria database"}, "values": {"sites": {"La1": {"Vzz_1e21_V_per_m2": 4.55, "asymmetry": 0.16, "isotope": "139La", "quadrupole_coupling_size_MHz": 22.7, "highest_NQR_line_MHz": 4.85}, "La2": {"Vzz_1e21_V_per_m2": -4.44, "asymmetry": 0.82, "isotope": "139La", "quadrupole_coupling_size_MHz": 22.1, "highest_NQR_line_MHz": 4.4}, "La3": {"Vzz_1e21_V_per_m2": -9.28, "asymmetry": 0.79, "isotope": "139La", "quadrupole_coupling_size_MHz": 46.2, "highest_NQR_line_MHz": 9.24}, "Rh": {"Vzz_1e21_V_per_m2": -8.32, "asymmetry": 0.99}, "Cu": {"Vzz_1e21_V_per_m2": -4.34, "asymmetry": 0.8, "Vzz_axis": "at 13° to its shortest bond (to Cu)", "isotope": "63Cu", "quadrupole_coupling_size_MHz": 23.1, "highest_NQR_line_MHz": 12.7}}}, "ground_state": {"method": "r²SCAN", "program": "dft", "energy_above_hull_meV_per_atom": 34, "magnetic_order": "none"}, "notes_on_the_results": {"notes": ["By Löwdin's projections, Cu's d orbitals hold 9.68 electrons, and dxy + dx²−y² − (dxz + dyz)/2 − dz² is 0.00, with z along the axis of Vzz. These counts move charge from anions to cations, so they compare only between sites with like neighbours, and to about 0.03 electron. A positive imbalance makes Vzz more positive, but uneven p orbitals, which aren't counted, often outweigh it.", "Where the asymmetry is near 1, Vzz's sign and axis say little."]}, "run_times": {"this_property": ["r²SCAN single point with electric field gradients, 2 runs (20 atoms): 23 s (168 k-points) and 1.7 min (350 k-points) on 16 vCPUs.", "r²SCAN single point (20 atoms, 168 k-points): 69 s on 16 vCPUs (Intel Xeon).", "Together these used 52 vCPU-minutes."]}}